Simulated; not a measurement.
{"subject": "Segregation of Cu in place of Ta to the (11-21) twin boundary of TaN (WC type)", "series": ["Guests in place of Ta at the (11-21) twin boundary of TaN (WC type), in which the guest changes", "Cu in place of Ta at the grain boundaries of TaN (WC type), in which the boundary changes"], "method": "Plane-wave PAW r²SCAN, at a cutoff of 510 eV, with no spin–orbit coupling, zero-point energy or entropy. The periodic cell has 176 sites and one guest for every 0.66 nm² of the boundary, 8.2 Å from its images. Its size is fixed, and its second boundary, whose atoms are held, is 14.7 Å away. The learned potential PET-MAD proposed forms at the boundary from 30 starts. r²SCAN relaxed 3 of those forms, mostly the likeliest to be lowest. The perfect crystal, in a cell of 128 sites, was searched likewise. Throughout, the perfect crystal included, the guest replaces one Ta atom. It may prefer another sort of site, which isn't compared here. A guest beside a vacancy wasn't tried, and a large one may lie lower there. Relaxations ran to 0.015 eV/Å, looser than the program's default, on 6 k-points with a Gaussian smearing of 0.25 eV. Each energy is a single point on 31 k-points, at a smearing of 0.15 eV, with a search for lower electronic states, extrapolated to no smearing. In those the program solves a few k-points and interpolates to the rest, which isn't its default, and the search's trials take a coarser mesh. The other cells' meshes are about as dense. The other methods are such single points on r²SCAN's lowest structures, scaled to their own volume of TaN: PBEsol (480 eV, lengths × 0.9954) and RPBE (480 eV, lengths × 1.0098). Neighbours are an element's atoms up to 1.25 times as far as its nearest. A segregation energy is a form's energy less that of the guest's lowest form in the perfect crystal, so a negative one means that the boundary binds it. Whether the guest would dissolve or precipitate isn't tested.", "known_errors": "In our tests on 6 cases in conducting compounds, twice the area moved the lowest segregation energy by 0.03 eV on average (3% of the mean size, and at most 0.05 eV), and the change in the work of separation by 0.02 eV on average (2% of the mean size, and at most 0.03 eV). Harder searches on other potentials found a form over 0.05 eV lower, in the bulk or at the boundary, in 1 of 20 random cases, and on the faces in 1 of 20. The wider cells were of NiAl, RuAl and TiN, the searches were in those, ZrN and TaN, and neither had a silicide or an antisite.", "lab_check": "Too few measurements could be compared to pass or fail our segregation energies in conducting compounds. Against the only one, a loosely measured free energy in NiAl, r²SCAN bound the guest too strongly, by 438% of the measured size.", "clean_boundary": {"method": "r²SCAN", "crystal": "WC type", "disorientation_deg": 78.97, "energy_J_m2": 2.446, "excess_volume_A": 0.28, "work_of_separation_J_m2": 4.79, "roomiest_hole_radius_A": 1.85, "roomiest_hole_radius_in_the_bulk_A": 1.84, "repeat_in_coincidence_cells": 1, "found_by": "A search of 649 trials on interatomic potentials, ranked by the learned PET-MAD, varied the grains' slide, the boundary's number of atoms and its repeat, at the crystal's composition. r²SCAN relaxed the lowest candidates, and this is the lowest of those that ended soundly, or the simplest that ties with it."}, "in_the_perfect_crystal": [{"form": "in place of Ta", "r²SCAN": {"site_without_the_guest": {"neighbours": "6 N at a mean 2.23 Å and 8 Ta at a mean 2.92 Å", "Voronoi_volume_A3": 10.8}, "guest_to_neighbours_A": {"N": [2.33, 2.33, 2.33, 2.33, 2.33, 2.33], "Ta": [2.81, 2.81, 2.91, 2.91, 2.91, 2.91, 2.91, 2.91]}, "guest_Voronoi_volume_A3": 11.8, "largest_move_of_the_host_A": 0.1, "guest_Bader_charge_e": 0.48}}], "at_the_boundary": [{"form": "in place of Ta, 0.8 Å from the plane (the roomiest site)", "such_places_per_nm2": 12.15, "r²SCAN": {"site_without_the_guest": {"neighbours": "5 N at a mean 2.23 Å and 7 Ta at a mean 2.96 Å", "Voronoi_volume_A3": 11.6}, "guest_off_that_site_A": 0.43, "guest_to_neighbours_A": {"N": [2.0, 2.02, 2.44], "Ta": [2.65, 2.76, 2.81, 2.82, 2.9, 3.12, 3.26]}, "guest_Voronoi_volume_A3": 12.6, "largest_move_of_the_host_A": 0.2, "guest_Bader_charge_e": 0.3, "segregation_energy_eV": -1.5}}, {"form": "in place of Ta, 2.1 Å from the plane", "such_places_per_nm2": 12.15, "r²SCAN": {"site_without_the_guest": {"neighbours": "6 N at a mean 2.25 Å and 8 Ta at a mean 2.93 Å", "Voronoi_volume_A3": 11.1}, "guest_to_neighbours_A": {"N": [2.19, 2.22, 2.31, 2.36, 2.41], "Ta": [2.75, 2.76, 2.82, 2.85, 2.9, 2.94, 3.01, 3.03]}, "guest_Voronoi_volume_A3": 12.1, "largest_move_of_the_host_A": 0.27, "guest_Bader_charge_e": 0.39, "segregation_energy_eV": -0.88}}, {"form": "in place of Ta, 3.4 Å from the plane (the tightest site)", "such_places_per_nm2": 12.15, "r²SCAN": {"site_without_the_guest": {"neighbours": "6 N at a mean 2.22 Å and 8 Ta at a mean 2.92 Å", "Voronoi_volume_A3": 10.6}, "guest_to_neighbours_A": {"N": [2.25, 2.25, 2.28, 2.34, 2.36, 2.4], "Ta": [2.78, 2.82, 2.85, 2.87, 2.87, 2.9, 2.95, 2.99]}, "guest_Voronoi_volume_A3": 11.5, "largest_move_of_the_host_A": 0.12, "guest_Bader_charge_e": 0.5, "segregation_energy_eV": 0.09}}], "lowest_form": {"segregation_energy_eV": {"r²SCAN": -1.5, "PBEsol": -1.46, "RPBE": -1.4}, "agreement": "The methods agree on the sign. In r²SCAN, PBEsol and RPBE the boundary binds the guest. They span 0.10 eV, or 7% of the largest."}, "cohesion": {"method": "The cell is parted at a weak cut, though not the weakest, by 13 Å of vacuum, with a dipole correction, and relaxed. The change in the work of separation is the guest's energy on the faces less that in its lowest form at the boundary (Rice and Wang's measure), so a positive one strengthens it and a negative one embrittles it. This is ideal brittle parting, with no plasticity, and it matters only as far as the guest gathers there. r²SCAN relaxed 3 of the potential's forms on the faces.", "lab_check": "Too few measurements could be compared to pass or fail our changes to cohesion in conducting compounds. r²SCAN had the right sign for 0 of 2 guests that mechanical tests find to strengthen NiAl's boundaries, or for 2 of 2 with the guest left where the cut finds it. No other compound was checked.", "doubts": ["Some of these results are doubtful; see the notes after them."], "with_the_guest_in_its_lowest_form_on_or_just_under_either_face": {"form": "0.4 Å beyond the outermost plane of a face that ends in Ta, with one Ta site left empty 1.8 Å away", "r²SCAN": {"site_without_the_guest": {"neighbours": "3 N at a mean 2.16 Å and 4 Ta at a mean 2.85 Å"}, "guest_off_that_site_A": 1.75, "guest_to_neighbours_A": {"N": [1.94], "Ta": [2.57, 2.68, 2.81, 2.96]}, "largest_move_of_the_host_A": 0.14, "guest_Bader_charge_e": -0.17, "change_in_work_function_eV": 0.17, "segregation_energy_eV": -4.65}, "change_in_work_of_separation_eV_per_guest": {"r²SCAN": -3.14, "PBEsol": -2.96, "RPBE": -3.05}, "at_this_coverage": {"r²SCAN": {"J_m2": -0.76, "percent_of_the_clean_work": -15.9}}, "agreement": "The methods agree on the sign. In r²SCAN, PBEsol and RPBE it lowers the work of this parting, which may not be the easiest. They span 0.18 eV, or 6% of the largest."}, "with_the_guest_left_where_that_cut_finds_it": "the same form", "notes_on_the_results": {"doubts": ["In r²SCAN, on the faces, the cell without the guest is magnetic, which may be an artefact."]}}, "structure": {"about": "The lowest form at the boundary, relaxed in r²SCAN, in Å, from the guest outwards. The boundary is normal to z.", "cell": [[5.086, 6.474, 0.0], [-5.086, 6.474, 0.0], [0.0, 0.0, 29.35]], "atoms": "Cu 0.00 0.00 0.00; N -1.61 -0.87 0.82; N 0.93 -1.61 -0.79; N 0.89 1.01 -2.04; N -1.81 1.76 -0.72; Ta 2.05 0.49 1.60; Ta 0.03 -0.94 -2.60; Ta -2.52 -0.24 -1.22; Ta 2.50 -0.27 -1.29; N 1.10 2.50 0.95; Ta -0.53 -0.17 2.84; N 1.15 -1.40 2.33; Ta -0.02 2.87 -1.22; Ta -0.46 -2.77 1.65; N -1.38 1.83 2.35; N -1.69 -2.19 -1.94; Ta -3.00 0.46 1.63; N -1.69 0.35 -3.24; N 3.54 -0.83 0.82; Ta -0.01 -3.51 -1.27; Ta 2.49 -2.90 -0.04; N 3.36 1.71 -0.70; Ta -2.58 -2.85 -0.02; N 1.16 1.10 3.54; Ta -0.45 3.70 1.65; Ta 0.01 1.63 -3.91; N 0.99 -4.09 0.82; Ta 2.54 2.28 -2.61; Ta -2.55 2.29 -2.61; N -1.37 -2.13 3.55; N 0.84 -2.89 -3.27; N 0.85 -0.32 -4.57; Ta 2.02 3.06 2.89; N 3.40 0.34 -3.26; Ta 2.00 -0.85 4.20; N -4.26 1.00 -1.94; N -3.92 -1.41 2.36; Ta -0.54 2.37 4.22; N 0.85 3.57 -3.24; Ta -2.53 -1.60 -3.89; Ta 2.02 -3.42 2.89; Ta 2.55 -1.61 -3.91; N -1.67 4.23 -1.94; N 0.85 4.96 -0.70; N -1.37 0.43 4.87; Ta -3.08 -0.86 4.22; Ta 4.55 -0.18 2.89; N -1.38 -4.67 2.34; N -3.91 1.10 3.56; N -1.69 2.93 -4.57; Ta 0.00 -2.27 -5.22; N 1.17 -2.80 4.88; Ta -0.53 -1.53 5.52; N -1.37 4.34 3.56; Ta -2.54 0.97 -5.22; Ta 2.55 0.97 -5.22; Ta -0.53 -4.10 4.22; N -1.69 -3.55 -4.56; Ta 0.01 5.51 -2.58; Ta -0.07 -6.09 -0.03; Ta 2.01 1.71 5.53; N 3.71 0.43 4.88; N -1.69 -0.98 -5.87; N 1.17 3.66 4.88; Ta 0.00 -4.85 -3.91; N -4.24 -0.32 -4.56; N 1.17 -0.24 6.18; N 0.85 2.26 -5.87; Ta 0.00 0.31 -6.53; Ta -3.07 1.71 5.53; Ta 0.00 4.20 -5.21; N 3.39 -0.98 -5.87; Ta -0.53 1.03 6.84; N -1.38 2.99 6.19; N -1.38 -3.48 6.18; N 0.85 -4.22 -5.87; N -3.92 -0.24 6.19; N 0.85 -1.64 -7.18; Ta -0.53 4.95 5.53; Ta 2.01 -2.20 6.83; N -1.70 1.60 -7.18; Ta -2.54 -2.93 -6.52; Ta 2.54 -2.93 -6.53; N -1.37 -0.92 7.49; Ta -3.07 -2.20 6.84; N 1.17 2.32 7.49; N 3.39 1.60 -7.18; Ta 2.54 -0.35 -7.84; Ta -2.55 -0.35 -7.83; Ta 0.00 2.88 -7.83; Ta 2.02 0.36 8.14; N 3.71 -0.92 7.49; N 0.84 0.93 -8.49; Ta 0.00 -3.59 -7.84; N 1.17 -4.16 7.49; Ta -0.52 -2.87 8.14; N 0.85 4.83 -7.18; Ta -3.07 0.36 8.15; Ta -0.53 -5.44 6.84; Ta -0.53 3.60 8.15; N -1.70 -2.31 -8.49; Ta 0.00 -6.17 -6.53; N 1.17 -1.59 8.80; N -1.37 1.65 8.80; Ta -0.01 -1.02 -9.15; Ta -0.52 -0.31 9.45; N -4.24 0.93 -8.49; N -1.70 4.17 -8.49; N 3.72 1.65 8.80; Ta 2.54 2.22 -9.15; Ta -2.55 2.22 -9.15; N -1.71 0.27 -9.80; Ta 2.02 2.93 9.45; N 1.17 4.88 8.80; N 1.18 0.97 10.11; N 0.84 -2.97 -9.80; Ta 2.02 -3.55 9.45; N 3.38 0.27 -9.80; N 0.84 3.51 -9.80; N -1.37 -2.27 10.11; Ta 4.56 -0.31 9.45; Ta -0.01 1.57 -10.45; Ta -0.01 5.46 -9.15; N -3.91 0.97 10.11; Ta 2.54 -1.67 -10.45; Ta -2.55 -1.67 -10.45; Ta 2.02 -0.98 10.76; Ta -0.52 2.26 10.76; N -1.37 4.21 10.11; N 0.83 -0.39 -11.12; Ta -3.06 -0.98 10.76; N -1.36 0.30 11.42; Ta -0.01 -4.91 -10.45; Ta -0.52 -4.22 10.76; N -1.71 2.85 -11.12; N -1.71 -3.63 -11.12; N 1.18 -2.94 11.42; N -4.26 -0.39 -11.12; N 1.18 3.54 11.42; N 3.73 0.30 11.42; Ta -0.02 -2.34 -11.79; Ta 2.52 0.89 -11.79; Ta -2.56 0.89 -11.79; Ta -0.52 -1.65 12.07; Ta 2.03 1.59 12.07; Ta -0.02 4.13 -11.79; N -1.72 -1.10 -12.34; N 0.82 2.14 -12.34; Ta -3.06 1.59 12.07; N 1.19 -0.37 12.74; N 3.37 -1.10 -12.34; Ta -0.52 4.83 12.07; Ta -0.07 0.24 -13.03; N 0.82 -4.34 -12.34; N -1.35 2.86 12.74; N -1.35 -3.61 12.74; N -3.90 -0.37 12.74; Ta -0.51 0.90 13.41; Ta 2.47 -3.00 -13.03; Ta -2.61 -3.00 -13.03; Ta 2.04 -2.33 13.41; Ta -3.05 -2.33 13.41; N 1.01 -1.72 -13.87; N -1.53 1.51 -13.87; N -1.35 -1.10 13.96; N 1.20 2.14 13.96; N 3.55 1.51 -13.87; Ta -0.07 -6.23 -13.03; N 3.74 -1.10 13.96; Ta -0.51 -5.57 13.41; N 1.19 -4.34 13.96; N 1.01 4.75 -13.87; Ta 2.09 0.24 14.65; Ta -3.00 0.24 14.65; Ta -0.45 -3.00 14.65; Ta -0.45 3.48 14.65"}, "run_times": ["relaxations with the learned potential PET-MAD, which propose the guest's sites, 3 runs (128 to 176 atoms): 76 to 247 s each on 16 vCPUs (AMD EPYC, Intel Xeon).", "r²SCAN relaxation, 2 runs (128 atoms): 194 to 375 s each on 8 vCPUs (AMD EPYC).", "r²SCAN single point, with a search for lower electronic states, in the DFT code, 3 runs (128 to 176 atoms): 44 to 211 s each on one H200.", "r²SCAN single point, with a search for lower electronic states, in the DFT code, 4 runs (128 to 176 atoms): 759 to 4,499 s each on 16 vCPUs (AMD EPYC, Intel Xeon).", "PBEsol stresses of the perfect crystal, for its lattice, in the DFT code (2 atoms): 7 s on 16 vCPUs (AMD EPYC).", "PBEsol single point, with a search for lower electronic states, in the DFT code, 2 runs (128 to 176 atoms): 395 to 2,119 s each on 16 vCPUs (Intel Xeon).", "PBEsol single point, with a search for lower electronic states, in the DFT code, 3 runs (128 to 176 atoms): 30 to 56 s each on one H200.", "RPBE stresses of the perfect crystal, for its lattice, in the DFT code (2 atoms): 10 s on 16 vCPUs (AMD EPYC).", "RPBE single point, with a search for lower electronic states, in the DFT code (128 atoms): 501 s on 16 vCPUs (Intel Xeon).", "RPBE single point, with a search for lower electronic states, in the DFT code, 2 runs (128 to 176 atoms): 25 to 75 s each on one H200.", "r²SCAN relaxation, in which at least one calculation stopped for want of memory, 5 runs: 189 to 503 s each on 8 vCPUs (AMD EPYC, AMD EPYC 9755, Intel Xeon).", "r²SCAN relaxation, 4 runs (176 atoms): 242 to 695 s each on 16 vCPUs (AMD EPYC, AMD EPYC 9755, Intel Xeon).", "r²SCAN relaxation, 5 runs (176 atoms): 15 to 226 s each on one H100.", "RPBE single point, with a search for lower electronic states, in the DFT code, 3 runs (176 atoms): 33 to 106 s each on one H100.", "r²SCAN relaxation (176 atoms): 93 s on one H200.", "r²SCAN single point, with a search for lower electronic states, in the DFT code (176 atoms): 257 s on one H100.", "PBEsol single point, with a search for lower electronic states, in the DFT code (176 atoms): 80 s on one H100."]}